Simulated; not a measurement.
{"material": "TiGa₃ on O-terminated diamond(110)", "family": "contacts to diamond", "design": {"semiconductor": "diamond", "face": "(110)", "contact": "TiGa3", "termination": "O"}, "name": "TiGa₃ on O-terminated diamond(110)", "semiconductor": "diamond", "semiconductor_face": "(110)", "contact": "TiGa3", "contact_structure": "relaxed from COD 1533859", "contact_space_group": "I4/mmm", "spin": "none, so any magnetic order is left out", "terminating_element": "O", "segregated_element": null, "method": "Periodic cells of alternating semiconductor and contact, each with two interfaces and its own orientation of the contact, which takes the strain. The learned potential PET-MAD chose each cell's endings and arrangement. Our DFT code then relaxed all but the semiconductor's middle in r²SCAN (PAW, 480 eV). A barrier joins r²SCAN's Fermi level to the bulk's HSE06 band edges through the electrostatic potential in that middle, with spin–orbit coupling in the valence edge. It and the interface energy are means of the cell's two interfaces. The interface energy is against the bulk semiconductor and the strained contact, whose strain energy is the learned potential's, at the chemical potentials given, which are in the middle of any range that is left free, and against the pure element for any added atoms. That with no reservoir has each cell at the potentials that favour it least, of those that the two crystals allow. A relaxation has settled once its forces are under 0.12 eV/Å and the next step promises under 0.03 eV, or once they are under 0.35 eV/Å and two steps have gained under 0.03 eV.", "check_against_measurements": {"summary": "This method failed its comparison with measurements on such contacts. Against published hole barriers of 38 contacts on bare or terminated diamond, it was 0.62 eV off (root mean square), and 0.31 eV too high on average. The difference between two contacts or terminations was 0.66 eV off, which ties with the 0.67 eV of predicting none. Compounds and interface energies are unchecked. That comparison came before terminated faces were made to keep their order, and a rerun of most of those cases was no better. The calculated gap is 5.30 eV, against a measured 5.47 (as quoted by Baumann and Nemanich, Journal of Applied Physics 83, 2072, 1998). So these values are this method's, and aren't known to be a real contact's.", "properties": {}}, "notes": ["with one cell, the barrier is that of the arrangement found, and another search could give a different one", "the interface energy includes the added atoms' binding, against their own gas or crystal, so it can be negative", "every interface is clean and at 0 K; the search lets the outer 3 to 4 Å of each crystal mix, which for a reactive metal can take up most or all of the contact, as that may be only 11 Å thick", "the search is short and can miss the lowest arrangement, and the barriers have no image lowering or band bending", "the k-mesh is shifted to leave out the zone's centre, so states at a band's very edge aren't sampled; a negative barrier means that the Fermi level lies in the band, and its size is rough", "VASP supplied the band edges' small steps from the k-mesh to the true extrema, and the spin–orbit shift", "each face has one terminating atom for each of its outer atoms, and the search favoured arrangements that keep that layer on it under the contact"], "electron_barrier_eV": 3.17, "hole_barrier_eV": 2.13, "hse06_band_gap_eV": 5.3, "interface_energy_J_per_m2": -1.94, "interface_energy_with_no_reservoir_J_per_m2": -1.62, "values_are": "means over the cells", "cells_without_a_result": 0, "barrier_standard_error_eV": 0.52, "barrier_standard_error_is": "from the 0.52 eV by which such a contact's cells usually scatter", "chemical_potentials_against_the_elements_eV": {"C": 0.0, "Ti": -0.8, "Ga": -0.27}, "cells": [{"contact_face": "(001)", "contact_strains_percent": [0.4, -5.3], "area_angstrom2": 53.8, "formula": "C180Ga40O24Ti16", "electron_barrier_eV": 3.17, "hole_barrier_eV": 2.13, "interface_energy_J_per_m2": -1.94, "k_mesh": [4, 4, 1], "largest_force_eV_per_angstrom": 0.212, "relaxation_settled": true, "thickest_mixed_layer_angstrom": 0.0, "contact_atoms": 56, "contact_atoms_over_3.6_angstrom_from_the_semiconductors": 48, "structure_from_the_learned_potential": {"lattice_angstrom": [[0.0, 7.121, 0.0], [-7.553, 0.0, 0.0], [-0.661, 3.777, 39.048]], "species": ["Ga", "Ga", "Ga", "Ga", "Ga", "Ga", "Ga", "Ga", "Ga", "Ga", "Ga", "Ga", "Ti", "Ti", "Ti", "Ti", "O", "O", "O", "O", "O", "O", "O", "O", "O", "O", "O", "O", "C", "C", "C", "C", "C", "C", "C", "C", "C", "C", "C", "C", "C", "C", "C", "C", "C", "C", "C", "C", "C", "C", "C", "C", "C", "C", "C", "C", "C", "C", "C", "C", "C", "C", "C", "C", "C", "C", "C", "C", "C", "C", "C", "C", "C", "C", "C", "C", "C", "C", "C", "C", "C", "C", "C", "C", "C", "C", "C", "C", "C", "C", "C", "C", "C", "C", "C", "C", "C", "C", "C", "C", "C", "C", "C", "C", "C", "C", "C", "C", "C", "C", "C", "C", "C", "C", "C", "C", "C", "C", "C", "C", "C", "C", "C", "C", "C", "C", "C", "C", "C", "C", "C", "C", "C", "C", "C", "C", "C", "C", "C", "C", "C", "C", "C", "C", "C", "C", "C", "C", "C", "C", "C", "C", "C", "C", "C", "C", "C", "C", "C", "C", "C", "C", "C", "C", "C", "C", "C", "C", "C", "C", "C", "C", "C", "C", "C", "C", "C", "C", "C", "C", "C", "C", "C", "C", "C", "C", "C", "C", "C", "C", "C", "C", "C", "C", "C", "C", "C", "C", "C", "C", "C", "C", "C", "C", "C", "C", "C", "C", "O", "O", "O", "O", "O", "O", "O", "O", "O", "O", "O", "O", "Ti", "Ti", "Ti", "Ti", "Ga", "Ga", "Ga", "Ga", "Ga", "Ga", "Ga", "Ga", "Ga", "Ga", "Ga", "Ga", "Ti", "Ti", "Ti", "Ti", "Ga", "Ga", "Ga", "Ga", "Ga", "Ga", "Ga", "Ga", "Ga", "Ga", "Ga", "Ga", "Ti", "Ti", "Ti", "Ti", "Ga", "Ga", "Ga", "Ga"], "cartesian_positions_angstrom": [[-0.643, 6.589, -15.721], [-4.354, 3.035, -15.696], [-4.332, 6.589, -15.732], [-0.623, 3.035, -15.696], [-6.267, 1.244, -15.892], [-6.266, 4.807, -15.89], [-2.496, 1.254, -14.962], [-2.496, 4.804, -14.94], [-0.164, 4.905, -13.702], [-0.169, 1.291, -13.707], [-4.83, 1.279, -13.706], [-4.832, 4.931, -13.699], [-6.295, 3.188, -11.751], [-6.296, 6.748, -11.742], [-2.52, 1.171, -11.731], [-2.519, 4.736, -11.73], [-2.52, 6.528, -10.901], [-2.516, 2.969, -10.911], [-0.062, 6.683, -10.614], [-4.975, 6.688, -10.612], [-4.975, 3.122, -10.622], [-0.064, 3.126, -10.624], [-6.309, 1.379, -10.812], [-6.3, 4.937, -10.805], [-1.236, 1.199, -10.535], [-3.797, 1.198, -10.53], [-1.233, 4.765, -10.534], [-3.798, 4.768, -10.53], [-2.518, 6.235, -9.446], [-2.518, 2.674, -9.454], [-5.029, 6.191, -9.361], [-0.008, 6.185, -9.362], [-5.03, 2.626, -9.368], [-0.007, 2.628, -9.37], [-6.295, 1.756, -9.442], [-6.292, 5.32, -9.439], [-1.261, 1.809, -9.343], [-3.776, 5.376, -9.336], [-1.263, 5.373, -9.34], [-3.775, 1.811, -9.341], [-2.52, 3.595, -8.205], [0.002, 0.005, -8.176], [-2.514, 0.031, -8.205], [-5.031, 0.001, -8.171], [-5.04, 3.57, -8.172], [-7.552, 3.573, -8.167], [-6.288, 0.85, -8.203], [-6.295, 4.419, -8.2], [-1.267, 0.887, -8.152], [-3.767, 0.884, -8.156], [-3.77, 4.45, -8.15], [-1.27, 4.453, -8.155], [-2.518, 6.234, -6.929], [0.001, 6.228, -6.916], [-5.03, 6.228, -6.917], [-5.03, 2.666, -6.918], [-2.522, 2.668, -6.935], [0.002, 2.664, -6.918], [-6.292, 1.778, -6.931], [-6.29, 5.339, -6.929], [-3.774, 1.777, -6.914], [-3.771, 5.342, -6.907], [-1.263, 5.34, -6.906], [-1.264, 1.783, -6.909], [-5.036, 3.557, -5.662], [-2.523, 0.005, -5.664], [-7.557, 7.121, -5.658], [0.005, 3.557, -5.663], [-5.034, 7.118, -5.658], [-3.779, 0.898, -5.655], [-6.291, 4.448, -5.666], [-2.52, 3.557, -5.67], [-1.26, 4.449, -5.657], [-3.775, 4.452, -5.662], [-6.295, 0.884, -5.664], [-1.263, 0.897, -5.652], [-1.258, 1.783, -4.394], [-1.258, 5.337, -4.402], [-3.781, 1.781, -4.397], [-3.777, 5.335, -4.403], [-5.038, 2.67, -4.404], [-6.298, 5.339, -4.408], [-7.554, 6.231, -4.402], [0.004, 2.667, -4.403], [-2.518, 6.229, -4.406], [-5.038, 6.226, -4.401], [-6.292, 1.781, -4.406], [-2.52, 2.667, -4.406], [0.0, 0.0, -3.147], [-1.259, 4.451, -3.147], [0.0, 3.561, -3.147], [-1.259, 0.89, -3.147], [-5.036, 0.0, -3.147], [-6.294, 4.451, -3.147], [-5.036, 3.561, -3.147], [-6.294, 0.89, -3.147], [-2.518, 0.0, -3.147], [-3.777, 4.451, -3.147], [-2.518, 3.561, -3.147], [-3.777, 0.89, -3.147], [-6.294, 1.78, -1.888], [0.0, 6.231, -1.888], [-6.294, 5.341, -1.888], [0.0, 2.67, -1.888], [-3.777, 1.78, -1.888], [-5.036, 6.231, -1.888], [-3.777, 5.341, -1.888], [-5.036, 2.67, -1.888], [-1.259, 1.78, -1.888], [-2.518, 6.231, -1.888], [-1.259, 5.341, -1.888], [-2.518, 2.67, -1.888], [-5.036, 3.561, -0.629], [-6.294, 0.89, -0.629], [-5.036, 0.0, -0.629], [-6.294, 4.451, -0.629], [-2.518, 3.561, -0.629], [-3.777, 0.89, -0.629], [-2.518, 0.0, -0.629], [-3.777, 4.451, -0.629], [0.0, 3.561, -0.629], [-1.259, 0.89, -0.629], [0.0, 0.0, -0.629], [-1.259, 4.451, -0.629], [-3.777, 5.341, 0.629], [-5.036, 2.67, 0.629], [-3.777, 1.78, 0.629], [-5.036, 6.231, 0.629], [-1.259, 5.341, 0.629], [-2.518, 2.67, 0.629], [-1.259, 1.78, 0.629], [-2.518, 6.231, 0.629], [-6.294, 5.341, 0.629], [-7.553, 2.67, 0.629], [-6.294, 1.78, 0.629], [-7.553, 6.231, 0.629], [-2.518, 0.0, 1.888], [-3.777, 4.451, 1.888], [-2.518, 3.561, 1.888], [-3.777, 0.89, 1.888], [0.0, 0.0, 1.888], [-1.259, 4.451, 1.888], [0.0, 3.561, 1.888], [-1.259, 0.89, 1.888], [-5.036, 0.0, 1.888], [-6.294, 4.451, 1.888], [-5.036, 3.561, 1.888], [-6.294, 0.89, 1.888], [-1.259, 1.78, 3.147], [-2.518, 6.231, 3.147], [-1.259, 5.341, 3.147], [-2.518, 2.67, 3.147], [-6.294, 1.78, 3.147], [-7.553, 6.231, 3.147], [-6.294, 5.341, 3.147], [-7.553, 2.67, 3.147], [-3.777, 1.78, 3.147], [-5.036, 6.231, 3.147], [-3.777, 5.341, 3.147], [-5.036, 2.67, 3.147], [-2.514, 3.565, 4.395], [-0.003, 3.562, 4.402], [-2.514, -0.004, 4.4], [-5.034, 0.003, 4.409], [-7.555, 0.002, 4.394], [-5.034, 3.563, 4.407], [-6.293, 0.889, 4.403], [-6.292, 4.45, 4.405], [-1.26, 0.887, 4.41], [-3.775, 0.886, 4.402], [-1.258, 4.452, 4.408], [-3.778, 4.452, 4.404], [-2.516, 2.68, 5.649], [-7.555, 2.669, 5.649], [-2.515, 6.233, 5.648], [-5.038, 6.234, 5.669], [-7.555, 6.236, 5.643], [-6.296, 5.347, 5.654], [-3.78, 1.786, 5.657], [-6.292, 1.783, 5.656], [-5.039, 2.682, 5.678], [-1.263, 1.78, 5.674], [-1.258, 5.347, 5.666], [-3.775, 5.345, 5.658], [-2.511, 0.004, 6.89], [-2.514, 3.561, 6.9], [-0.01, 0.012, 6.882], [-0.008, 3.559, 6.896], [-5.039, 0.033, 6.94], [-5.041, 3.599, 6.943], [-6.298, 4.449, 6.904], [-3.78, 0.885, 6.913], [-3.783, 4.446, 6.914], [-6.293, 0.89, 6.91], [-1.262, 0.863, 6.95], [-1.26, 4.416, 6.938], [-2.518, 6.203, 8.075], [-0.013, 6.205, 8.066], [-2.508, 2.638, 8.092], [-0.006, 2.638, 8.09], [-5.038, 2.705, 8.188], [-5.038, 6.262, 8.178], [-6.31, 5.396, 8.095], [-3.772, 5.394, 8.103], [-6.297, 1.828, 8.112], [-3.773, 1.835, 8.107], [-1.257, 1.771, 8.201], [-1.266, 5.338, 8.185], [-2.533, 3.246, 9.286], [0.015, 6.805, 9.263], [-7.539, 3.258, 9.28], [-2.541, 6.812, 9.263], [-5.044, 3.069, 9.571], [-5.03, 6.641, 9.55], [-3.706, 4.882, 9.348], [-6.375, 4.881, 9.343], [-3.714, 1.328, 9.368], [-6.339, 1.336, 9.377], [-1.262, 1.49, 9.667], [-1.252, 5.048, 9.64], [-1.258, 3.291, 10.481], [-1.263, 6.838, 10.464], [-5.04, 4.845, 10.467], [-5.028, 1.273, 10.504], [-3.574, 6.535, 12.45], [-3.58, 3.338, 12.474], [-6.474, 3.326, 12.477], [-6.472, 6.558, 12.451], [-1.249, 6.798, 13.69], [-1.25, 3.178, 13.718], [-3.14, 1.424, 14.42], [-6.91, 1.422, 14.425], [-6.996, 4.994, 14.546], [-3.054, 4.994, 14.55], [-5.025, 3.225, 14.66], [-5.024, 6.767, 14.639], [-3.142, 3.216, 16.713], [-6.905, 3.217, 16.71], [-3.146, 6.789, 16.712], [-6.901, 6.789, 16.711], [-1.249, 5.005, 16.533], [-5.014, 5.004, 16.849], [-1.249, 1.438, 16.315], [-5.014, 1.443, 16.837], [-3.126, 5.009, 18.977], [-6.934, 5.008, 18.856], [-3.125, 1.445, 18.959], [-6.939, 1.447, 18.839], [-1.269, 3.219, 18.85], [-5.01, 3.226, 18.967], [-1.27, 6.796, 18.855], [-5.008, 6.788, 18.972], [-5.041, 1.442, 21.106], [-1.25, 1.441, 21.105], [-5.039, 5.005, 21.112], [-1.252, 5.004, 21.105], [-3.142, 3.22, 21.382], [-6.93, 3.222, 20.977], [-3.144, 6.786, 21.442], [-6.929, 6.784, 20.978]]}, "structure_relaxed_in_r2scan": {"lattice_angstrom": [[0.0, 7.121, 0.0], [-7.553, 0.0, 0.0], [-0.59, 3.913, 38.958]], "species": ["Ga", "Ga", "Ga", "Ga", "Ga", "Ga", "Ga", "Ga", "Ga", "Ga", "Ga", "Ga", "Ti", "Ti", "Ti", "Ti", "O", "O", "O", "O", "O", "O", "O", "O", "O", "O", "O", "O", "C", "C", "C", "C", "C", "C", "C", "C", "C", "C", "C", "C", "C", "C", "C", "C", "C", "C", "C", "C", "C", "C", "C", "C", "C", "C", "C", "C", "C", "C", "C", "C", "C", "C", "C", "C", "C", "C", "C", "C", "C", "C", "C", "C", "C", "C", "C", "C", "C", "C", "C", "C", "C", "C", "C", "C", "C", "C", "C", "C", "C", "C", "C", "C", "C", "C", "C", "C", "C", "C", "C", "C", "C", "C", "C", "C", "C", "C", "C", "C", "C", "C", "C", "C", "C", "C", "C", "C", "C", "C", "C", "C", "C", "C", "C", "C", "C", "C", "C", "C", "C", "C", "C", "C", "C", "C", "C", "C", "C", "C", "C", "C", "C", "C", "C", "C", "C", "C", "C", "C", "C", "C", "C", "C", "C", "C", "C", "C", "C", "C", "C", "C", "C", "C", "C", "C", "C", "C", "C", "C", "C", "C", "C", "C", "C", "C", "C", "C", "C", "C", "C", "C", "C", "C", "C", "C", "C", "C", "C", "C", "C", "C", "C", "C", "C", "C", "C", "C", "C", "C", "C", "C", "C", "C", "C", "C", "C", "C", "C", "C", "O", "O", "O", "O", "O", "O", "O", "O", "O", "O", "O", "O", "Ti", "Ti", "Ti", "Ti", "Ga", "Ga", "Ga", "Ga", "Ga", "Ga", "Ga", "Ga", "Ga", "Ga", "Ga", "Ga", "Ti", "Ti", "Ti", "Ti", "Ga", "Ga", "Ga", "Ga", "Ga", "Ga", "Ga", "Ga", "Ga", "Ga", "Ga", "Ga", "Ti", "Ti", "Ti", "Ti", "Ga", "Ga", "Ga", "Ga"], "cartesian_positions_angstrom": [[-0.688, 6.537, -15.795], [-4.394, 2.983, -15.662], [-4.351, 6.533, -15.799], [-0.642, 2.985, -15.65], [-6.297, 1.188, -15.85], [-6.298, 4.739, -15.83], [-2.515, 1.189, -15.292], [-2.512, 4.748, -15.268], [-0.292, 5.005, -13.753], [-0.296, 1.187, -13.769], [-4.721, 1.178, -13.778], [-4.724, 4.981, -13.76], [-6.295, 3.123, -11.789], [-6.296, 6.679, -11.777], [-2.517, 1.178, -11.749], [-2.518, 4.755, -11.741], [-2.516, 6.502, -10.926], [-2.52, 2.944, -10.951], [-0.046, 6.676, -10.624], [-4.989, 6.672, -10.625], [-4.989, 3.114, -10.644], [-0.047, 3.114, -10.645], [-6.294, 1.365, -10.824], [-6.291, 4.923, -10.81], [-1.257, 1.18, -10.522], [-3.777, 1.182, -10.524], [-1.257, 4.734, -10.511], [-3.777, 4.732, -10.511], [-2.515, 6.238, -9.443], [-2.517, 2.678, -9.451], [-5.031, 6.18, -9.378], [-0.005, 6.184, -9.377], [-5.032, 2.626, -9.389], [-0.004, 2.627, -9.39], [-6.294, 1.748, -9.455], [-6.296, 5.308, -9.442], [-1.269, 1.812, -9.353], [-3.763, 5.372, -9.347], [-1.269, 5.37, -9.346], [-3.766, 1.815, -9.354], [-2.517, 3.598, -8.207], [0.002, 0.003, -8.177], [-2.517, 0.04, -8.207], [-5.033, -0.0, -8.18], [-5.038, 3.565, -8.181], [-7.555, 3.563, -8.179], [-6.291, 0.854, -8.208], [-6.298, 4.414, -8.206], [-1.261, 0.891, -8.153], [-3.773, 0.893, -8.155], [-3.773, 4.452, -8.155], [-1.264, 4.453, -8.149], [-2.518, 6.232, -6.936], [0.002, 6.228, -6.92], [-5.038, 6.228, -6.921], [-5.04, 2.667, -6.924], [-2.519, 2.669, -6.932], [0.0, 2.669, -6.922], [-6.298, 1.777, -6.94], [-6.295, 5.335, -6.936], [-3.779, 1.784, -6.911], [-3.777, 5.344, -6.913], [-1.259, 5.343, -6.908], [-1.259, 1.782, -6.911], [-5.034, 3.559, -5.666], [-2.518, 0.007, -5.672], [-7.554, 7.118, -5.662], [-0.0, 3.559, -5.663], [-5.036, 7.12, -5.666], [-3.778, 0.892, -5.66], [-6.294, 4.445, -5.671], [-2.516, 3.567, -5.67], [-1.257, 4.456, -5.656], [-3.776, 4.454, -5.663], [-6.295, 0.884, -5.672], [-1.258, 0.892, -5.658], [-1.26, 1.782, -4.402], [-1.262, 5.345, -4.4], [-3.775, 1.779, -4.404], [-3.776, 5.338, -4.405], [-5.034, 2.67, -4.406], [-6.29, 5.34, -4.411], [-7.55, 6.228, -4.404], [0.003, 2.667, -4.404], [-2.522, 6.235, -4.412], [-5.034, 6.232, -4.406], [-6.291, 1.78, -4.412], [-2.518, 2.672, -4.411], [0.0, 0.0, -3.147], [-1.259, 4.451, -3.147], [0.0, 3.561, -3.147], [-1.259, 0.89, -3.147], [-5.036, 0.0, -3.147], [-6.294, 4.451, -3.147], [-5.036, 3.561, -3.147], [-6.294, 0.89, -3.147], [-2.518, 0.0, -3.147], [-3.777, 4.451, -3.147], [-2.518, 3.561, -3.147], [-3.777, 0.89, -3.147], [-6.294, 1.78, -1.888], [0.0, 6.231, -1.888], [-6.294, 5.341, -1.888], [0.0, 2.67, -1.888], [-3.777, 1.78, -1.888], [-5.036, 6.231, -1.888], [-3.777, 5.341, -1.888], [-5.036, 2.67, -1.888], [-1.259, 1.78, -1.888], [-2.518, 6.231, -1.888], [-1.259, 5.341, -1.888], [-2.518, 2.67, -1.888], [-5.036, 3.561, -0.629], [-6.294, 0.89, -0.629], [-5.036, 0.0, -0.629], [-6.294, 4.451, -0.629], [-2.518, 3.561, -0.629], [-3.777, 0.89, -0.629], [-2.518, 0.0, -0.629], [-3.777, 4.451, -0.629], [0.0, 3.561, -0.629], [-1.259, 0.89, -0.629], [0.0, 0.0, -0.629], [-1.259, 4.451, -0.629], [-3.777, 5.341, 0.629], [-5.036, 2.67, 0.629], [-3.777, 1.78, 0.629], [-5.036, 6.231, 0.629], [-1.259, 5.341, 0.629], [-2.518, 2.67, 0.629], [-1.259, 1.78, 0.629], [-2.518, 6.231, 0.629], [-6.294, 5.341, 0.629], [-7.553, 2.67, 0.629], [-6.294, 1.78, 0.629], [-7.553, 6.231, 0.629], [-2.518, 0.0, 1.888], [-3.777, 4.451, 1.888], [-2.518, 3.561, 1.888], [-3.777, 0.89, 1.888], [0.0, 0.0, 1.888], [-1.259, 4.451, 1.888], [0.0, 3.561, 1.888], [-1.259, 0.89, 1.888], [-5.036, 0.0, 1.888], [-6.294, 4.451, 1.888], [-5.036, 3.561, 1.888], [-6.294, 0.89, 1.888], [-1.259, 1.78, 3.147], [-2.518, 6.231, 3.147], [-1.259, 5.341, 3.147], [-2.518, 2.67, 3.147], [-6.294, 1.78, 3.147], [-7.553, 6.231, 3.147], [-6.294, 5.341, 3.147], [-7.553, 2.67, 3.147], [-3.777, 1.78, 3.147], [-5.036, 6.231, 3.147], [-3.777, 5.341, 3.147], [-5.036, 2.67, 3.147], [-2.518, 3.56, 4.402], [-0.001, 3.559, 4.403], [-2.519, -0.002, 4.403], [-5.036, 0.002, 4.413], [-7.556, -0.002, 4.401], [-5.037, 3.562, 4.413], [-6.295, 0.89, 4.406], [-6.295, 4.451, 4.404], [-1.26, 0.888, 4.411], [-3.778, 0.892, 4.407], [-1.259, 4.448, 4.41], [-3.779, 4.451, 4.405], [-2.52, 2.668, 5.653], [-7.555, 2.667, 5.654], [-2.52, 6.229, 5.652], [-5.038, 6.232, 5.681], [-7.553, 6.228, 5.649], [-6.294, 5.339, 5.662], [-3.778, 1.781, 5.668], [-6.295, 1.781, 5.666], [-5.037, 2.67, 5.683], [-1.262, 1.782, 5.68], [-1.26, 5.343, 5.675], [-3.78, 5.342, 5.66], [-2.512, -0.001, 6.893], [-2.515, 3.554, 6.899], [-0.006, -0.004, 6.892], [-0.006, 3.555, 6.9], [-5.037, 0.036, 6.95], [-5.037, 3.594, 6.951], [-6.296, 4.445, 6.918], [-3.777, 0.884, 6.924], [-3.777, 4.444, 6.914], [-6.298, 0.886, 6.922], [-1.258, 0.853, 6.951], [-1.262, 4.411, 6.947], [-2.511, 6.198, 8.082], [-0.012, 6.195, 8.081], [-2.507, 2.634, 8.103], [-0.009, 2.635, 8.104], [-5.034, 2.701, 8.201], [-5.038, 6.26, 8.186], [-6.3, 5.383, 8.118], [-3.775, 5.384, 8.111], [-6.296, 1.824, 8.13], [-3.772, 1.821, 8.134], [-1.257, 1.772, 8.197], [-1.262, 5.334, 8.182], [-2.518, 3.264, 9.273], [-0.003, 6.834, 9.247], [-7.549, 3.263, 9.275], [-2.52, 6.834, 9.248], [-5.039, 3.079, 9.573], [-5.034, 6.64, 9.555], [-3.733, 4.891, 9.355], [-6.344, 4.889, 9.362], [-3.728, 1.335, 9.392], [-6.337, 1.338, 9.388], [-1.256, 1.499, 9.699], [-1.26, 5.063, 9.657], [-1.258, 3.272, 10.496], [-1.26, 6.805, 10.48], [-5.034, 4.881, 10.514], [-5.036, 1.318, 10.534], [-3.48, 6.471, 12.493], [-3.466, 3.331, 12.524], [-6.6, 3.316, 12.536], [-6.586, 6.529, 12.504], [-1.248, 6.816, 13.995], [-1.24, 3.254, 14.067], [-3.128, 1.453, 14.358], [-6.898, 1.451, 14.384], [-6.962, 5.042, 14.584], [-3.057, 5.032, 14.588], [-5.01, 3.251, 14.608], [-5.006, 6.825, 14.585], [-3.096, 3.286, 16.674], [-6.906, 3.284, 16.657], [-3.115, 6.876, 16.662], [-6.885, 6.875, 16.657], [-1.229, 5.096, 16.592], [-4.994, 5.073, 16.74], [-1.233, 1.504, 16.299], [-4.993, 1.524, 16.721], [-3.104, 5.076, 18.916], [-6.902, 5.066, 18.818], [-3.104, 1.492, 18.889], [-6.908, 1.504, 18.791], [-1.241, 3.269, 18.807], [-4.994, 3.283, 18.905], [-1.239, 6.864, 18.834], [-4.991, 6.85, 18.921], [-4.999, 1.484, 21.074], [-1.236, 1.48, 21.069], [-5.001, 5.059, 21.06], [-1.235, 5.06, 21.051], [-3.111, 3.265, 21.15], [-6.902, 3.268, 20.97], [-3.113, 6.831, 21.342], [-6.899, 6.836, 20.987]]}}], "notes_on_the_results": {"notes": ["the search could add or remove atoms at the chemical potentials given, as if from a reservoir, and the interface energy includes what that gained; had the two crystals been their only source, with pure elements left over, the same cells would give −1.62 J/m², or less if those elements reacted in turn"]}, "run_times": ["structure search with the learned potential PET-MAD, 4 runs (163 to 260 atoms): 1,282 to 2,213 s each on 16 vCPUs (AMD EPYC).", "r²SCAN relaxation in our DFT code (260 atoms): 678 s on 16 vCPUs (Intel Xeon).", "r²SCAN single point in our DFT code (260 atoms): 1,032 s on 16 vCPUs (AMD EPYC)."]}